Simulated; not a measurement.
{"formula": "Ba2CeThO6", "space_group": "P2_1/c", "property": "refractive index and optical absorption", "method": {"name": "r²SCAN with spin–orbit coupling, by independent particles, with the shift that would give HSE06's gap without the coupling, and without excitons, local fields or phonons", "program": "dft", "known_error": "In our tests it missed 15 measured gaps of compounds of Tl, Pb or Bi by 0.4 eV on average, mostly too low, and eight refractive indices were 4% too high."}, "notes": ["Each transition is smeared by 0.1 eV, which limits how well an onset is placed.", "r²SCAN misplaces the f levels of Ce, so the transitions from or to them are unreliable.", "The remaining notes are on the crystal's structure and ground state.", "The gap in r²SCAN is typically 20 to 30% too narrow, by our tests.", "With spin–orbit coupling a gap in r²SCAN is usually too narrow, so it needn't be nearer the real one than the gap without."], "structure": {"cell": {"a": 6.3, "b": 6.319, "c": 10.894, "beta": 125.22}, "sites": [["Ba", "4e", 0.2413, 0.0275, 0.7498], ["Ce", "2a", 0, 0, 0], ["Th", "2d", 0.5, 0, 0.5], ["O", "4e", 0.1664, 0.2183, 0.4533], ["O", "4e", 0.2341, 0.7131, 0.4535], ["O", "4e", 0.3332, 0.0233, 0.2469]], "relaxed_in": "r²SCAN", "starting_structure": "a calculated one from the Alexandria database"}, "values": {"refractive_index_at_long_wavelengths": 1.98, "electronic_permittivity": 3.93, "refractive_index_at_589_nm": 2.02, "refractive_index_at_589_nm_by_polarisation": {"perpendicular to the ab plane": 2.02, "along b": 2.02, "along a": 2.04}, "birefringence_at_long_wavelengths": 0.018, "birefringence_at_589_nm": 0.019, "abbe_number": 31, "onset_of_direct_absorption_at_1_per_μm_eV": 4.26, "onset_above_band_gap_eV": 0.52, "onset_of_direct_absorption_at_10_per_μm_eV": 4.76, "direct_absorption_at_589_nm_per_μm": 0, "efficiency_of_an_ideal_solar_cell_0.5_μm_thick_by_direct_absorption_percent": 0.0}, "ground_state": {"method": "r²SCAN", "program": "dft", "energy_above_hull_meV_per_atom": 8, "magnetic_order": "none"}, "notes_on_the_results": {"notes": ["Every transition is moved up by 1.70 eV, which without the coupling would make the least direct gap 4.10 eV, as in HSE06. The coupling narrows r²SCAN's least direct gap by 0.35 eV, to 2.06 eV, which the shift makes 3.75 eV. It narrows r²SCAN's band gap by 0.35 eV, and the same change turns the 4.09 eV in HSE06 into 3.74 eV.", "Direct absorption that is under 1 per μm, but can still matter in a thick piece, begins at the least direct gap of 3.75 eV.", "The polarisations' onsets lie close together: their spread, from where one reaches 1 per μm to where all do, is 0.02 eV.", "Up to 11 eV, the mean ε₂, smoothed by 0.1 eV, has peaks of 2.7 at 5.2 eV and 6.7 at 9.2 eV.", "Without the coupling, by the same functional and shift, absorption would reach 1 per μm at 4.51 eV, which is 0.42 eV above its band gap of 4.09 eV; the index at 589 nm would be 2.02; the Abbe number would be 31.8; a film's efficiency would be 0.0%."]}, "run_times": {"this_property": ["r²SCAN single point (20 atoms, 36 k-points): 33 s on 4 vCPUs (Intel Xeon).", "HSE06 single point with band energies (20 atoms, 36 k-points, bands at 6 k-points): 3.2 min on 16 vCPUs (AMD EPYC).", "r²SCAN+SOC single point with band energies (20 atoms, 36 k-points, with a search for the band edges over many further k-points): 24 s on 16 vCPUs (Intel Xeon).", "r²SCAN+SOC single point with independent-particle optics (20 atoms, 96 k-points, 768-point k-mesh for the optics, 278 empty bands): 86 min on 32 vCPUs (Intel Xeon).", "r²SCAN single point with independent-particle optics (20 atoms, 96 k-points, 768-point k-mesh for the optics, 219 bands): 49 s on 16 vCPUs (AMD EPYC).", "r²SCAN single point with independent-particle optics (20 atoms, 60 k-points, 219 bands, k·p interpolation between the k-points): 5.6 min on 4 vCPUs (Intel Xeon).", "Together these used 47 vCPU-hours."]}}